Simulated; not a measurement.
{"formula": "Cs2AgInCl6", "space_group": "Fm-3m", "property": "the gap and the moments in a hybrid functional", "method": {"name": "a hybrid functional, starting from the crystal as relaxed in r²SCAN+rVV10", "program": "dft", "settings": {"hybrid": "r2SCANh"}, "run_in": "r²SCANh", "as_run": ["The DFT code calculated the crystal as relaxed in r²SCAN+rVV10, with no atom moved, in r²SCANh, which has 10% exact exchange at every range, with the rest of exchange and correlation from r²SCAN."], "in_general": "Bands and any moments are made self-consistent in the hybrid from the ground state's magnetic order, with atoms held and without spin–orbit coupling. The less a crystal screens, the more exact exchange it needs. In our tests against 125 nonmagnetic solids' measured gaps, HSE06 was mostly nearer where PBE0 gave under 5 eV, which averaged 0.5 too wide. PBE0 was nearer above. Beyond 6.5 eV both fell short. The DFT code gives the levels and the moments, and our own scripts find the band edges among them."}, "notes": ["The DFT code calculated the crystal as relaxed in r²SCAN+rVV10, with no atom moved, in r²SCANh, which has 10% exact exchange at every range, with the rest of exchange and correlation from r²SCAN."], "values": {"band_gap_by_r²SCANh_in_eV": 2.32}, "structure": {"cell": {"a": 10.423}, "sites": [["Cs", "8c", 0.25, 0.25, 0.25], ["Ag", "4a", 0, 0, 0], ["In", "4b", 0.5, 0.5, 0.5], ["Cl", "24e", 0.2576, 0, 0]], "relaxed_in": "r²SCAN+rVV10", "starting_structure": "a measured one from the Crystallography Open Database"}, "notes_on_the_results": {"notes": ["Band gap (r²SCANh): 2.32 eV, direct, at Γ. r²SCAN+rVV10's own gap is 1.54 eV, and direct."]}, "run_times": {"this_calculation": ["r²SCANh single point with band energies (10 atoms, 3×3×3 k-mesh, bands at 2 k-points): 13 s on 16 vCPUs (AMD EPYC)."]}}